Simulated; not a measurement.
{"step": "SiH3* → SiH2* + H*", "covered_by": "F*, 15 in the cell, or 15.4 a nm²", "face": "CsCl-type RuSi(110)", "about": "Part of a network of reactions for the thermal atomic layer deposition of RuSi on itself. The slab was cut from the crystal at rev-vdW-DF2's lattice (a = 2.931 Å), and is 6.3 Å thick, with its lowest 50% of atoms held and Ru and Si outermost. In rev-vdW-DF2 it had the lowest surface energy of 8 endings of 5 low-index faces that aren't polar, each in its smallest cell, at chemical potentials midway between those of the film's equilibria with its two neighbouring solids. In rev-vdW-DF2's tests of this slab with Cl, CO and an adatom, a finer k-mesh than the energies' moved an energy of adsorption by up to 0.03 eV (1.5%), a wider cell (where the site was the same) by 0.02 eV (1.1%), and more held layers by 0.04 eV (2.2%), where the percentages are of those energies' mean size. The film is taken to be this form of the crystal, though it may grow in another, or be amorphous.", "method": "Plane-wave PAW DFT in our DFT code. rev-vdW-DF2 made the structures and vibrations, from starts that learned potentials proposed, and r²SCAN+rVV10, optB88-vdW and RPBE are single points on those structures. optB88-vdW is close kin to rev-vdW-DF2, so their agreement shows little. RPBE has no dispersion, so it binds large fragments too weakly, to the slab and to each other. A star marks what is adsorbed. Energies are electronic, with no zero-point energy unless they say so. PET-MAD ran with D3 dispersion. The slab is Ru32Si32, with its lowest 32 atoms held, in a cell of 0.97 nm² by 22.5 Å, with a dipole correction. Its k-mesh is 2×2 shifted for structures and 3×3 for energies, which are extrapolated from a Gaussian smearing of 0.2 eV. Each energy had a search for lower electronic states. rev-vdW-DF2's also tested for a magnet, and the other methods have spin only where it found one. In a bond or a structure the slab's atoms are marked (s) and the layer's (l), and z is from the slab's highest atom under the layer alone. Atoms count as bonded within 1.22 times the sum of their covalent radii plus 0.1 Å, and hollows of different stacking aren't told apart. Wavenumbers are with the slab held still, so by the reduced mass the stretch of a bond to one of its atoms is too low, by up to about half where that atom is much the lighter. The layer is held still too, so the stretch of a heavy atom's bond to one of its light atoms can be several times too low. The layer's copies are spectators, and whatever the equation names is added to them. Every structure has that same count, which stay whole on the slab but are arranged anew, and its energy is taken against the layer alone, as its own search arranged it, which needn't be the lowest way. What is added can squeeze the spectators into the rest of a small cell, which can cost more than on a wide face at this coverage. Only a metal atom that is added, bare or in a complex, may bond to spectators, and not if one of its ligands is their like. Any other bond to one counts as another species, and so as another step. Whether such a layer would form, or last at a process's temperature, isn't tested here. Each reactant and product is at its lowest found, in a cell of its own with the whole layer.", "the_layer_alone_in_rev-vdW-DF2": {"copies_by_their_bonds": {"F to 1 Si": 9, "F to 1 Ru and 1 Si": 6}, "it_rebuilds_the_face": "It moves atoms of the slab by up to about 1.8 Å."}, "search": "The learned potential PET-MAD began 36 scans and 80 guesses with the bonds half made, tried tops in 96 further arrangements of the spectators, and refined the lowest.", "known_errors": ["Against 15 barriers of small molecules on Ru, Rh, Ir and NiAl, derived from measurements (three are those of functionals that match molecular beams, one of them RPBE), the mean absolute error was 0.41 eV (46% of the mean size) in rev-vdW-DF2, 0.50 (55%) in r²SCAN+rVV10, 0.35 (39%) in optB88-vdW and 0.16 (18%) in RPBE. On average rev-vdW-DF2 put the 7 from the gas 0.56 eV (77%) too low, the 5 splittings on the surface 0.29 eV (31%) too low and the 3 recombinations 0.28 eV (22%) too high. In rev-vdW-DF2, 29 differences between them of over 0.2 eV (0.87 on average) were 58% off, and 86% had the right sign. So rev-vdW-DF2 missed our pass mark (0.2 eV and 25%, with differences under 50% off and 85% right in sign). RPBE met it. Trends between faces are barely tested. No measured case had a halogen, a precursor or a large ligand, or was on Mo or a silicide.", "That check is of clean faces. Among spectators only two values were checked, water's binding among O on Ru and CO's barrier to burning among O on Rh (with 0.44 of a layer, against the measured 0.5), and the mean absolute error was 0.18 eV (20% of the mean size) in rev-vdW-DF2, 0.33 (37%) in r²SCAN+rVV10, 0.18 (21%) in optB88-vdW and 0.27 (30%) in RPBE. These are too few for a pass.", "A lower arrangement may exist. A fragment that is no step's reactant has seldom had such a start.", "Of 161 random states and tops on covered faces, a search twice as long from another seed found one lower by over 0.1 eV for 29 (18%), by 1.12 eV at most, and only a higher one for 25. It found one for 1 of the 2 that had none.", "In 14 random cases with no spin in the narrower cells, VASP's r²SCAN+rVV10 gave the saddles' heights over their two ends within 0.008 eV of this program's on average (1.0% of their mean size), and 0.04 eV at worst."], "outcome": "Its barrier is unknown, which doesn't show that the step is slow. At the top that was found, a spectator had reacted or been pushed off, or an atom of the slab had left its site. That may mean that the layer leaves it no room or reacts with it, or only that the search failed.", "notes": ["SiH3* has no energy on this layer, as no calculation of it there had given one."], "doubts": ["Some of these results are doubtful; see the notes after them."], "notes_on_the_results": {"doubts": ["H*, with the layer, moves an atom of the slab by about 2.21 Å, so it doesn't simply lie on the face as that was cut.", "In rev-vdW-DF2 1 of 5 starts of H* didn't stay as they were. The lowest of those moved an atom of the surface by 3.0 Å, 0.35 eV below the given state, which may be short-lived.", "SiH2*, with the layer, moves an atom of the slab by about 2.31 Å, so it doesn't simply lie on the face as that was cut."]}, "run_times": ["a search for a fragment's layers with the learned potential PET-MAD (84 atoms): 1,757 s on 16 vCPUs (AMD EPYC).", "anneals by molecular dynamics, and relaxations with a learned potential, and not DFT (79 atoms): 119 s on one shared H100.", "relaxations with a learned potential, and not DFT (79 atoms): 3 s on one shared H100.", "rev-vdW-DF2 relaxation of a slab in our DFT code, 3 runs (79 atoms): 82 to 127 s each on 16 vCPUs (AMD EPYC).", "rev-vdW-DF2 single point on a slab in our DFT code, with a search for lower electronic states, 3 runs (79 to 83 atoms): 18 to 398 s each on 16 vCPUs (AMD EPYC, Intel Xeon).", "a search for a fragment's poses with the learned potential PET-MAD (68 atoms): 108 s on 16 vCPUs (AMD EPYC).", "a search for a step's saddles with the learned potential PET-MAD, 2 runs (68 to 83 atoms): 1,573 to 1,941 s each on 16 vCPUs (AMD EPYC, Intel Xeon).", "a search for a fragment's poses among spectators with the learned potential PET-MAD (83 atoms): 1,146 s on 16 vCPUs (AMD EPYC).", "rev-vdW-DF2 search for a saddle and its ends in our DFT code, with the learned potential PET-MAD choosing the steps (83 atoms): 4,232 s on 16 vCPUs (Intel Xeon).", "r²SCAN+rVV10 single point on a slab in our DFT code, with a search for lower electronic states, 2 runs (79 to 83 atoms): 119 to 518 s each on 16 vCPUs (AMD EPYC).", "optB88-vdW single point on a slab in our DFT code, with a search for lower electronic states, 2 runs (79 to 83 atoms): 37 to 273 s each on 16 vCPUs (AMD EPYC).", "RPBE single point on a slab in our DFT code, with a search for lower electronic states, 2 runs (79 to 83 atoms): 51 to 218 s each on 16 vCPUs (AMD EPYC, Intel Xeon).", "rev-vdW-DF2 force constants of an adsorbate by finite differences in our DFT code (83 atoms): 196 s on 16 vCPUs (AMD EPYC)."]}